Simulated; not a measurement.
{"formula": "Sr2MgZn4Sn3", "space_group": "P-4m2", "property": "Mössbauer parameters", "of": {"nucleus": "119Sn"}, "method": {"name": "r²SCAN", "program": "dft", "known_error": "In our tests its isomer shifts missed 27 measured ones by 0.12 mm/s on average, and its splittings were typically a quarter off, and too large for tin(II)."}, "notes": ["The parameters are for atoms at rest. Velocities are for the γ ray of 23.87 keV. The splitting has the sign of eQVzz, for the excited level's tabulated quadrupole moment Q of −132 mb (Stone, IAEA, INDC(NDS)-0833, 2021). A site's number counts its element's sites in the structure's order.", "The isomer shift is against CaSnO₃ or SnO₂, from the density at the nucleus by a straight line that is fitted to the measured shifts of 27 sites. How well it ranks similar crystals hasn't been tested.", "Spin–orbit coupling is left out, which can move the gradients at and beside Sn. In our tests it moved some heavy elements' by next to nothing, and Bi's in Bi₂Se₃ by over half."], "structure": {"cell": {"a": 4.515, "c": 11.637}, "sites": [["Sr", "2g", 0, 0.5, 0.2596], ["Mg", "1a", 0, 0, 0], ["Zn", "1c", 0.5, 0.5, 0.5], ["Zn", "1d", 0, 0, 0.5], ["Zn", "2g", 0, 0.5, 0.8605], ["Sn", "1b", 0.5, 0.5, 0], ["Sn", "2g", 0, 0.5, 0.6331]], "relaxed_in": "r²SCAN", "starting_structure": "a calculated one from the Alexandria database"}, "values": {"sites": {"Sn1": {"isomer_shift_mm_per_s": 1.81, "quadrupole_splitting_mm_per_s": 0.29, "Vzz_1e21_V_per_m2": -3.54, "asymmetry": 0, "Vzz_axis": "along c"}, "Sn2": {"isomer_shift_mm_per_s": 1.8, "quadrupole_splitting_mm_per_s": -0.11, "Vzz_1e21_V_per_m2": 1.31, "asymmetry": 0.12, "Vzz_axis": "along c (towards a neighbouring Zn)"}}, "mean_isomer_shift_mm_per_s": 1.8}, "ground_state": {"method": "r²SCAN", "program": "dft", "energy_above_hull_meV_per_atom": 42, "magnetic_order": "none"}, "notes_on_the_results": {"notes": ["At Sn1, a coarser mesh of k-points changes the quadrupole splitting by 0.01 mm/s.", "At Sn2, a coarser mesh of k-points changes the quadrupole splitting by 0.01 mm/s.", "By Löwdin's projections, Sn1's valence shell holds 1.59 s and 3.77 p electrons, of which the p orbital along the axis of Vzz holds 1.23 electrons, and the two across it 1.27 each on average; Sn2's valence shell holds 1.50 s and 3.72 p electrons, of which the p orbital along the axis of Vzz holds 1.25 electrons, and the two across it 1.24 each on average. These counts move charge from anions to cations, so they compare only between sites with like neighbours, and to about 0.03 electron. In our tests an imbalance of under 0.2 electron followed the gradient poorly. In a few test crystals an s electron was worth about +3.6 mm/s of shift, and a p electron −0.4."]}, "run_times": {"this_property": ["r²SCAN single point with electric field gradients, 2 runs (10 atoms): 16 s (784 k-points) and 26 s (1,620 k-points) on 16 vCPUs (AMD EPYC).", "r²SCAN single point (10 atoms, 384 k-points): 44 s on 4 vCPUs (AMD EPYC).", "Together these used 14 vCPU-minutes."]}}